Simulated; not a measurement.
{"series": "Short-range repulsion between P and another atom", "what_changes": "the other atom's element", "about": "These values are gathered from the members' own records, and the series may have further members that aren't given here. A pair of members is compared in the methods that have both. The methods disagree on it if two put it in opposite orders, each by more than any stated margin, and it's otherwise too close to tell if one is within that margin. Signs are counted likewise. A percentage is null where the mean size is within the margin. Agreement between methods doesn't show that they're right.", "quantities": [{"quantity": "the closest approach at 10 eV, in Å", "methods_and_checks": [{"for": ["H", "Be", "B", "C", "N", "O", "Ne", "Na", "Mg", "Al", "Si", "P", "S", "Cl", "Ar", "K", "Ca", "Sc", "Ti", "V", "Cr", "Mn", "Fe", "Co", "Ni", "Cu", "Zn", "Ga", "Ge", "As", "Se", "Br", "Kr", "Rb", "Sr", "Y", "Zr", "Nb", "Mo", "Ru", "Rh", "Pd", "Ag", "Cd", "In", "Sn", "Sb", "Te", "I", "Xe", "Cs", "Ba", "La", "Lu", "Hf", "Ta", "W", "Re", "Os", "Ir", "Pt", "Au", "Hg", "Tl", "Pb", "Bi"], "about": "All-electron calculations in PySCF, spin-unrestricted, with scalar relativity (spin-free X2C), Gaussian nuclei, density fitting and no spin–orbit coupling. The basis is Dyall's uncontracted all-electron triple-zeta one, to which we added even-tempered diffuse functions, and d and f functions in its gaps. It has no counterpoise correction. Of the functionals, r²SCAN is the main one, and only ωB97M-V has a term for dispersion. At each distance r²SCAN searched the spins and the numbers of filled σ, π, δ and φ orbitals, in the like double-zeta basis, with real orbitals and the symmetry C2v. It moved one electron at a time, tried the neighbouring distances' configurations and orbitals, and tried opposite spins on the two atoms. The other methods ranked up to twelve of its configurations within 2 eV of its lowest, in that basis. Its own lowest few and each of theirs were then run in the triple-zeta basis, where each method gives its lowest. They all start from r²SCAN's orbitals, so they can miss a state that it puts higher or lacks, as where Hartree–Fock would part the two spins further, or slide into another of the same symmetry. No solution's stability was tested, so one may be a saddle point, and too high. For each free atom, up to eight within 2 eV were run in every method. A d-block atom was also run from every high-spin filling of its s and d orbitals, and of their hybrids. Under about 100 eV, Hartree–Fock then made a like search of its own for the pair, and gives the lower of its two results. MP2 and CCSD(T) weren't run on that search's states. The turning point of a head-on collision with that energy in the centre-of-mass frame, by interpolating each method's energies. MP2 and CCSD(T) freeze the inner shells of heavy pairs. Hartree–Fock has no correlation, so it's also tallied apart. Pairs of noble gases missed our check against 26 curves of 14 pairs, which were fitted to the scattering of fast beams between 1954 and 1974, and mostly come from one review (Leonas, Sov. Phys. Usp. 15, 266 (1973)). At the middles of those curves, from 0.4 to 78 eV, r²SCAN's closest approach is off by a mean 5.4% (the mark was 5%, the signed mean is +3.7% and the worst 13%), CCSD(T)'s by 5.4% and the ZBL formula's by 9.7%. In its changes between pairs, of a mean 0.61 Å, r²SCAN is off by 21% (the mark was a third), with the right sign in 219 of the 222 over 0.1 Å. Other pairs are unchecked."}, {"for": ["Tc"], "about": "All-electron calculations in PySCF, spin-unrestricted, with scalar relativity (spin-free X2C), Gaussian nuclei, density fitting and no spin–orbit coupling. The basis is Dyall's uncontracted all-electron triple-zeta one, to which we added even-tempered diffuse functions, and d and f functions in its gaps. It has no counterpoise correction. Of the functionals, r²SCAN is the main one, and only ωB97M-V has a term for dispersion. At each distance r²SCAN searched the spins and the numbers of filled σ, π, δ and φ orbitals, in the like double-zeta basis, with real orbitals and the symmetry C2v. It moved one electron at a time, tried the neighbouring distances' configurations and orbitals, and tried opposite spins on the two atoms. The other methods ranked up to twelve of its configurations within 2 eV of its lowest, in that basis. Its own lowest few and each of theirs were then run in the triple-zeta basis, where each method gives its lowest. They all start from r²SCAN's orbitals, so they can miss a state that it puts higher or lacks, as where Hartree–Fock would part the two spins further, or slide into another of the same symmetry. No solution's stability was tested, so one may be a saddle point, and too high. For each free atom, up to eight within 2 eV were run in every method. A d-block atom was also run from every high-spin filling of its s and d orbitals, and of their hybrids. Under about 100 eV, Hartree–Fock then made a like search of its own for the pair, and gives the lower of its two results. MP2 and CCSD(T) weren't run on that search's states. Since r²SCAN doesn't keep Tc's d⁵s², every method, with MP2 and CCSD(T), was also run under about 15 eV from the free atoms' Hartree–Fock orbitals, with Tc in that state and any spins opposed, and gives its lowest result. The turning point of a head-on collision with that energy in the centre-of-mass frame, by interpolating each method's energies. MP2 and CCSD(T) freeze the inner shells of heavy pairs. Hartree–Fock has no correlation, so it's also tallied apart. Pairs of noble gases missed our check against 26 curves of 14 pairs, which were fitted to the scattering of fast beams between 1954 and 1974, and mostly come from one review (Leonas, Sov. Phys. Usp. 15, 266 (1973)). At the middles of those curves, from 0.4 to 78 eV, r²SCAN's closest approach is off by a mean 5.4% (the mark was 5%, the signed mean is +3.7% and the worst 13%), CCSD(T)'s by 5.4% and the ZBL formula's by 9.7%. In its changes between pairs, of a mean 0.61 Å, r²SCAN is off by 21% (the mark was a third), with the right sign in 219 of the 222 over 0.1 Å. Other pairs are unchecked."}], "members": [{"member": "H", "r²SCAN": 0.8, "LDA": 0.796, "PBE0": 0.802, "ωB97M-V": 0.799, "Hartree–Fock": 0.815, "MP2": 0.804, "CCSD(T)": 0.802}, {"member": "Be", "r²SCAN": 1.188, "LDA": 1.167, "PBE0": 1.188, "ωB97M-V": 1.189, "Hartree–Fock": 1.231, "MP2": 1.197, "CCSD(T)": 1.202}, {"member": "B", "r²SCAN": 1.124, "LDA": 1.104, "PBE0": 1.124, "ωB97M-V": 1.122, "Hartree–Fock": 1.166, "MP2": 1.125, "CCSD(T)": 1.128}, {"member": "C", "r²SCAN": 1.076, "LDA": 1.06, "PBE0": 1.075, "ωB97M-V": 1.074, "Hartree–Fock": 1.106, "MP2": 1.077, "CCSD(T)": 1.08}, {"member": "N", "r²SCAN": 1.052, "LDA": 1.035, "PBE0": 1.05, "ωB97M-V": 1.046, "Hartree–Fock": 1.086, "MP2": 1.05, "CCSD(T)": 1.053}, {"member": "O", "r²SCAN": 1.037, "LDA": 1.022, "PBE0": 1.037, "ωB97M-V": 1.035, "Hartree–Fock": 1.061, "MP2": 1.036, "CCSD(T)": 1.039}, {"member": "Ne", "r²SCAN": 1.283, "LDA": 1.258, "PBE0": 1.281, "ωB97M-V": 1.278, "Hartree–Fock": 1.309, "MP2": 1.293, "CCSD(T)": 1.29}, {"member": "Na", "r²SCAN": 1.408, "LDA": 1.373, "PBE0": 1.407, "ωB97M-V": 1.393, "Hartree–Fock": 1.473, "MP2": 1.415, "CCSD(T)": 1.409}, {"member": "Mg", "r²SCAN": 1.46, "LDA": 1.436, "PBE0": 1.464, "ωB97M-V": 1.465, "Hartree–Fock": 1.516, "MP2": 1.472, "CCSD(T)": 1.475}, {"member": "Al", "r²SCAN": 1.395, "LDA": 1.37, "PBE0": 1.397, "ωB97M-V": 1.394, "Hartree–Fock": 1.449, "MP2": 1.394, "CCSD(T)": 1.399}, {"member": "Si", "r²SCAN": 1.359, "LDA": 1.339, "PBE0": 1.359, "ωB97M-V": 1.357, "Hartree–Fock": 1.403, "MP2": 1.361, "CCSD(T)": 1.364}, {"member": "P", "r²SCAN": 1.332, "LDA": 1.311, "PBE0": 1.33, "ωB97M-V": 1.324, "Hartree–Fock": 1.369, "MP2": 1.331, "CCSD(T)": 1.333}, {"member": "S", "r²SCAN": 1.333, "LDA": 1.315, "PBE0": 1.332, "ωB97M-V": 1.33, "Hartree–Fock": 1.368, "MP2": 1.334, "CCSD(T)": 1.337}, {"member": "Cl", "r²SCAN": 1.362, "LDA": 1.344, "PBE0": 1.362, "ωB97M-V": 1.363, "Hartree–Fock": 1.395, "MP2": 1.365, "CCSD(T)": 1.369}, {"member": "Ar", "r²SCAN": 1.508, "LDA": 1.478, "PBE0": 1.506, "ωB97M-V": 1.508, "Hartree–Fock": 1.562, "MP2": 1.52, "CCSD(T)": 1.521}, {"member": "K", "r²SCAN": 1.5, "LDA": 1.466, "PBE0": 1.502, "ωB97M-V": 1.5, "Hartree–Fock": 1.597, "MP2": 1.517, "CCSD(T)": 1.521}, {"member": "Ca", "r²SCAN": 1.487, "LDA": 1.457, "PBE0": 1.497, "ωB97M-V": 1.504, "Hartree–Fock": 1.595, "MP2": 1.52, "CCSD(T)": 1.526}, {"member": "Sc", "r²SCAN": 1.428, "LDA": 1.397, "PBE0": 1.432, "ωB97M-V": 1.44, "Hartree–Fock": 1.514, "MP2": 1.443, "CCSD(T)": 1.451}, {"member": "Ti", "r²SCAN": 1.401, "LDA": 1.367, "PBE0": 1.404, "ωB97M-V": 1.409, "Hartree–Fock": 1.498, "MP2": 1.409, "CCSD(T)": 1.417}, {"member": "V", "r²SCAN": 1.385, "LDA": 1.352, "PBE0": 1.391, "ωB97M-V": 1.387, "Hartree–Fock": 1.49, "MP2": 1.384, "CCSD(T)": 1.394}, {"member": "Cr", "r²SCAN": 1.388, "LDA": 1.349, "PBE0": 1.393, "ωB97M-V": 1.387, "Hartree–Fock": 1.502, "MP2": 1.391, "CCSD(T)": 1.392}, {"member": "Mn", "r²SCAN": 1.376, "LDA": 1.331, "PBE0": 1.384, "ωB97M-V": 1.384, "Hartree–Fock": 1.525, "MP2": 1.379, "CCSD(T)": 1.395}, {"member": "Fe", "r²SCAN": 1.337, "LDA": 1.297, "PBE0": 1.349, "ωB97M-V": 1.347, "Hartree–Fock": 1.461, "MP2": 1.316, "CCSD(T)": 1.349}, {"member": "Co", "r²SCAN": 1.316, "LDA": 1.274, "PBE0": 1.33, "ωB97M-V": 1.329, "Hartree–Fock": 1.455, "MP2": 1.276, "CCSD(T)": 1.325}, {"member": "Ni", "r²SCAN": 1.308, "LDA": 1.279, "PBE0": 1.316, "ωB97M-V": 1.319, "Hartree–Fock": 1.442, "MP2": 1.289, "CCSD(T)": 1.318}, {"member": "Cu", "r²SCAN": 1.341, "LDA": 1.322, "PBE0": 1.351, "ωB97M-V": 1.351, "Hartree–Fock": 1.413, "MP2": 1.347, "CCSD(T)": 1.354}, {"member": "Zn", "r²SCAN": 1.423, "LDA": 1.402, "PBE0": 1.432, "ωB97M-V": 1.432, "Hartree–Fock": 1.491, "MP2": 1.431, "CCSD(T)": 1.439}, {"member": "Ga", "r²SCAN": 1.408, "LDA": 1.382, "PBE0": 1.414, "ωB97M-V": 1.413, "Hartree–Fock": 1.476, "MP2": 1.406, "CCSD(T)": 1.416}, {"member": "Ge", "r²SCAN": 1.405, "LDA": 1.383, "PBE0": 1.409, "ωB97M-V": 1.408, "Hartree–Fock": 1.458, "MP2": 1.407, "CCSD(T)": 1.413}, {"member": "As", "r²SCAN": 1.406, "LDA": 1.382, "PBE0": 1.406, "ωB97M-V": 1.402, "Hartree–Fock": 1.452, "MP2": 1.406, "CCSD(T)": 1.41}, {"member": "Se", "r²SCAN": 1.43, "LDA": 1.408, "PBE0": 1.43, "ωB97M-V": 1.429, "Hartree–Fock": 1.471, "MP2": 1.432, "CCSD(T)": 1.437}, {"member": "Br", "r²SCAN": 1.475, "LDA": 1.455, "PBE0": 1.475, "ωB97M-V": 1.477, "Hartree–Fock": 1.511, "MP2": 1.479, "CCSD(T)": 1.484}, {"member": "Kr", "r²SCAN": 1.619, "LDA": 1.588, "PBE0": 1.616, "ωB97M-V": 1.618, "Hartree–Fock": 1.673, "MP2": 1.633, "CCSD(T)": 1.635}, {"member": "Rb", "r²SCAN": 1.605, "LDA": 1.574, "PBE0": 1.604, "ωB97M-V": 1.603, "Hartree–Fock": 1.688, "MP2": 1.62, "CCSD(T)": 1.624}, {"member": "Sr", "r²SCAN": 1.6, "LDA": 1.576, "PBE0": 1.605, "ωB97M-V": 1.613, "Hartree–Fock": 1.685, "MP2": 1.627, "CCSD(T)": 1.633}, {"member": "Y", "r²SCAN": 1.546, "LDA": 1.52, "PBE0": 1.546, "ωB97M-V": 1.552, "Hartree–Fock": 1.608, "MP2": 1.554, "CCSD(T)": 1.564}, {"member": "Zr", "r²SCAN": 1.513, "LDA": 1.479, "PBE0": 1.508, "ωB97M-V": 1.508, "Hartree–Fock": 1.575, "MP2": 1.51, "CCSD(T)": 1.518}, {"member": "Nb", "r²SCAN": 1.49, "LDA": 1.459, "PBE0": 1.487, "ωB97M-V": 1.482, "Hartree–Fock": 1.558, "MP2": 1.48, "CCSD(T)": 1.487}, {"member": "Mo", "r²SCAN": 1.477, "LDA": 1.443, "PBE0": 1.474, "ωB97M-V": 1.47, "Hartree–Fock": 1.558, "MP2": 1.471, "CCSD(T)": 1.48}, {"member": "Tc", "r²SCAN": 1.443, "LDA": 1.411, "PBE0": 1.442, "ωB97M-V": 1.442, "Hartree–Fock": 1.533, "MP2": 1.44, "CCSD(T)": 1.455}, {"member": "Ru", "r²SCAN": 1.416, "LDA": 1.381, "PBE0": 1.417, "ωB97M-V": 1.412, "Hartree–Fock": 1.5, "MP2": 1.4, "CCSD(T)": 1.419}, {"member": "Rh", "r²SCAN": 1.404, "LDA": 1.371, "PBE0": 1.406, "ωB97M-V": 1.403, "Hartree–Fock": 1.482, "MP2": 1.384, "CCSD(T)": 1.402}, {"member": "Pd", "r²SCAN": 1.428, "LDA": 1.409, "PBE0": 1.436, "ωB97M-V": 1.443, "Hartree–Fock": 1.474, "MP2": 1.43, "CCSD(T)": 1.438}, {"member": "Ag", "r²SCAN": 1.488, "LDA": 1.463, "PBE0": 1.496, "ωB97M-V": 1.497, "Hartree–Fock": 1.555, "MP2": 1.485, "CCSD(T)": 1.497}, {"member": "Cd", "r²SCAN": 1.566, "LDA": 1.539, "PBE0": 1.571, "ωB97M-V": 1.571, "Hartree–Fock": 1.633, "MP2": 1.566, "CCSD(T)": 1.578}, {"member": "In", "r²SCAN": 1.55, "LDA": 1.519, "PBE0": 1.553, "ωB97M-V": 1.552, "Hartree–Fock": 1.621, "MP2": 1.541, "CCSD(T)": 1.554}, {"member": "Sn", "r²SCAN": 1.55, "LDA": 1.523, "PBE0": 1.551, "ωB97M-V": 1.551, "Hartree–Fock": 1.608, "MP2": 1.547, "CCSD(T)": 1.555}, {"member": "Sb", "r²SCAN": 1.558, "LDA": 1.528, "PBE0": 1.555, "ωB97M-V": 1.552, "Hartree–Fock": 1.61, "MP2": 1.554, "CCSD(T)": 1.559}, {"member": "Te", "r²SCAN": 1.584, "LDA": 1.557, "PBE0": 1.582, "ωB97M-V": 1.582, "Hartree–Fock": 1.631, "MP2": 1.584, "CCSD(T)": 1.59}, {"member": "I", "r²SCAN": 1.625, "LDA": 1.602, "PBE0": 1.623, "ωB97M-V": 1.627, "Hartree–Fock": 1.667, "MP2": 1.628, "CCSD(T)": 1.634}, {"member": "Xe", "r²SCAN": 1.74, "LDA": 1.709, "PBE0": 1.737, "ωB97M-V": 1.74, "Hartree–Fock": 1.801, "MP2": 1.751, "CCSD(T)": 1.755}, {"member": "Cs", "r²SCAN": 1.696, "LDA": 1.668, "PBE0": 1.694, "ωB97M-V": 1.695, "Hartree–Fock": 1.775, "MP2": 1.71, "CCSD(T)": 1.714}, {"member": "Ba", "r²SCAN": 1.665, "LDA": 1.644, "PBE0": 1.669, "ωB97M-V": 1.675, "Hartree–Fock": 1.746, "MP2": 1.692, "CCSD(T)": 1.697}, {"member": "La", "r²SCAN": 1.611, "LDA": 1.578, "PBE0": 1.608, "ωB97M-V": 1.604, "Hartree–Fock": 1.683, "MP2": 1.623, "CCSD(T)": 1.629}, {"member": "Lu", "r²SCAN": 1.537, "LDA": 1.51, "PBE0": 1.545, "ωB97M-V": 1.546, "Hartree–Fock": 1.61, "MP2": 1.54, "CCSD(T)": 1.555}, {"member": "Hf", "r²SCAN": 1.52, "LDA": 1.491, "PBE0": 1.523, "ωB97M-V": 1.524, "Hartree–Fock": 1.59, "MP2": 1.517, "CCSD(T)": 1.529}, {"member": "Ta", "r²SCAN": 1.503, "LDA": 1.476, "PBE0": 1.505, "ωB97M-V": 1.507, "Hartree–Fock": 1.57, "MP2": 1.499, "CCSD(T)": 1.511}, {"member": "W", "r²SCAN": 1.496, "LDA": 1.467, "PBE0": 1.497, "ωB97M-V": 1.495, "Hartree–Fock": 1.571, "MP2": 1.49, "CCSD(T)": 1.5}, {"member": "Re", "r²SCAN": 1.481, "LDA": 1.453, "PBE0": 1.484, "ωB97M-V": 1.486, "Hartree–Fock": 1.565, "MP2": 1.478, "CCSD(T)": 1.491}, {"member": "Os", "r²SCAN": 1.452, "LDA": 1.426, "PBE0": 1.455, "ωB97M-V": 1.457, "Hartree–Fock": 1.526, "MP2": 1.445, "CCSD(T)": 1.459}, {"member": "Ir", "r²SCAN": 1.431, "LDA": 1.403, "PBE0": 1.433, "ωB97M-V": 1.434, "Hartree–Fock": 1.502, "MP2": 1.422, "CCSD(T)": 1.436}, {"member": "Pt", "r²SCAN": 1.445, "LDA": 1.423, "PBE0": 1.45, "ωB97M-V": 1.451, "Hartree–Fock": 1.504, "MP2": 1.441, "CCSD(T)": 1.452}, {"member": "Au", "r²SCAN": 1.498, "LDA": 1.478, "PBE0": 1.505, "ωB97M-V": 1.508, "Hartree–Fock": 1.554, "MP2": 1.501, "CCSD(T)": 1.51}, {"member": "Hg", "r²SCAN": 1.595, "LDA": 1.569, "PBE0": 1.6, "ωB97M-V": 1.599, "Hartree–Fock": 1.657, "MP2": 1.6, "CCSD(T)": 1.61}, {"member": "Tl", "r²SCAN": 1.588, "LDA": 1.557, "PBE0": 1.59, "ωB97M-V": 1.588, "Hartree–Fock": 1.658, "MP2": 1.583, "CCSD(T)": 1.595}, {"member": "Pb", "r²SCAN": 1.595, "LDA": 1.566, "PBE0": 1.595, "ωB97M-V": 1.594, "Hartree–Fock": 1.653, "MP2": 1.594, "CCSD(T)": 1.602}, {"member": "Bi", "r²SCAN": 1.611, "LDA": 1.579, "PBE0": 1.607, "ωB97M-V": 1.604, "Hartree–Fock": 1.666, "MP2": 1.609, "CCSD(T)": 1.614}], "agreement": {"margin": 0.005, "all methods but Hartree–Fock": {"on_each_member's_sign": {"agree": 67, "disagree": 0}, "on_each_pair's_order": {"agree": 2085, "disagree": 35, "too_close_to_tell": 91}}, "all methods": {"on_each_member's_sign": {"agree": 67, "disagree": 0}, "on_each_pair's_order": {"agree": 1991, "disagree": 132, "too_close_to_tell": 88}}, "LDA against r²SCAN": {"on_each_member's_sign": {"agree": 67, "disagree": 0}, "on_each_pair's_order": {"agree": 2133, "disagree": 2, "too_close_to_tell": 76}, "mean_difference": -0.027, "mean_absolute_difference_as_percent_of_the_mean_size": 1.9, "mean_absolute_difference_in_changes_between_members_as_percent_of_their_mean_size": 4.5}, "PBE0 against r²SCAN": {"on_each_member's_sign": {"agree": 67, "disagree": 0}, "on_each_pair's_order": {"agree": 2137, "disagree": 0, "too_close_to_tell": 74}, "mean_difference": 0.0021, "mean_absolute_difference_as_percent_of_the_mean_size": 0.2, "mean_absolute_difference_in_changes_between_members_as_percent_of_their_mean_size": 2.8}, "ωB97M-V against r²SCAN": {"on_each_member's_sign": {"agree": 67, "disagree": 0}, "on_each_pair's_order": {"agree": 2121, "disagree": 4, "too_close_to_tell": 86}, "mean_difference": 0.00184, "mean_absolute_difference_as_percent_of_the_mean_size": 0.3, "mean_absolute_difference_in_changes_between_members_as_percent_of_their_mean_size": 4.2}, "MP2 against r²SCAN": {"on_each_member's_sign": {"agree": 67, "disagree": 0}, "on_each_pair's_order": {"agree": 2115, "disagree": 17, "too_close_to_tell": 79}, "mean_difference": 0.00146, "mean_absolute_difference_as_percent_of_the_mean_size": 0.5, "mean_absolute_difference_in_changes_between_members_as_percent_of_their_mean_size": 6.9}, "CCSD(T) against r²SCAN": {"on_each_member's_sign": {"agree": 67, "disagree": 0}, "on_each_pair's_order": {"agree": 2120, "disagree": 7, "too_close_to_tell": 84}, "mean_difference": 0.00994, "mean_absolute_difference_as_percent_of_the_mean_size": 0.7, "mean_absolute_difference_in_changes_between_members_as_percent_of_their_mean_size": 5.0}, "Hartree–Fock against r²SCAN": {"on_each_member's_sign": {"agree": 67, "disagree": 0}, "on_each_pair's_order": {"agree": 2024, "disagree": 91, "too_close_to_tell": 96}, "mean_difference": 0.0671, "mean_absolute_difference_as_percent_of_the_mean_size": 4.7, "mean_absolute_difference_in_changes_between_members_as_percent_of_their_mean_size": 17.4}}}, {"quantity": "the closest approach at 100 eV, in Å", "methods_and_checks": [{"for": ["H", "Be", "B", "C", "N", "O", "Ne", "Na", "Mg", "Al", "Si", "P", "S", "Cl", "Ar", "K", "Ca", "Sc", "Ti", "V", "Cr", "Mn", "Fe", "Co", "Ni", "Cu", "Zn", "Ga", "Ge", "As", "Se", "Br", "Kr", "Rb", "Sr", "Y", "Zr", "Nb", "Mo", "Ru", "Rh", "Pd", "Ag", "Cd", "In", "Sn", "Sb", "Te", "I", "Xe", "Cs", "Ba", "La", "Lu", "Hf", "Ta", "W", "Re", "Os", "Ir", "Pt", "Au", "Hg", "Tl", "Pb", "Bi"], "about": "All-electron calculations in PySCF, spin-unrestricted, with scalar relativity (spin-free X2C), Gaussian nuclei, density fitting and no spin–orbit coupling. The basis is Dyall's uncontracted all-electron triple-zeta one, to which we added even-tempered diffuse functions, and d and f functions in its gaps. It has no counterpoise correction. Of the functionals, r²SCAN is the main one, and only ωB97M-V has a term for dispersion. At each distance r²SCAN searched the spins and the numbers of filled σ, π, δ and φ orbitals, in the like double-zeta basis, with real orbitals and the symmetry C2v. It moved one electron at a time, tried the neighbouring distances' configurations and orbitals, and tried opposite spins on the two atoms. The other methods ranked up to twelve of its configurations within 2 eV of its lowest, in that basis. Its own lowest few and each of theirs were then run in the triple-zeta basis, where each method gives its lowest. They all start from r²SCAN's orbitals, so they can miss a state that it puts higher or lacks, as where Hartree–Fock would part the two spins further, or slide into another of the same symmetry. No solution's stability was tested, so one may be a saddle point, and too high. For each free atom, up to eight within 2 eV were run in every method. A d-block atom was also run from every high-spin filling of its s and d orbitals, and of their hybrids. Under about 100 eV, Hartree–Fock then made a like search of its own for the pair, and gives the lower of its two results. MP2 and CCSD(T) weren't run on that search's states. The turning point of a head-on collision with that energy in the centre-of-mass frame, by interpolating each method's energies. MP2 and CCSD(T) freeze the inner shells of heavy pairs. Hartree–Fock has no correlation, so it's also tallied apart. Pairs of noble gases missed our check against 26 curves of 14 pairs, which were fitted to the scattering of fast beams between 1954 and 1974, and mostly come from one review (Leonas, Sov. Phys. Usp. 15, 266 (1973)). At the middles of those curves, from 0.4 to 78 eV, r²SCAN's closest approach is off by a mean 5.4% (the mark was 5%, the signed mean is +3.7% and the worst 13%), CCSD(T)'s by 5.4% and the ZBL formula's by 9.7%. In its changes between pairs, of a mean 0.61 Å, r²SCAN is off by 21% (the mark was a third), with the right sign in 219 of the 222 over 0.1 Å. Other pairs are unchecked."}, {"for": ["Tc"], "about": "All-electron calculations in PySCF, spin-unrestricted, with scalar relativity (spin-free X2C), Gaussian nuclei, density fitting and no spin–orbit coupling. The basis is Dyall's uncontracted all-electron triple-zeta one, to which we added even-tempered diffuse functions, and d and f functions in its gaps. It has no counterpoise correction. Of the functionals, r²SCAN is the main one, and only ωB97M-V has a term for dispersion. At each distance r²SCAN searched the spins and the numbers of filled σ, π, δ and φ orbitals, in the like double-zeta basis, with real orbitals and the symmetry C2v. It moved one electron at a time, tried the neighbouring distances' configurations and orbitals, and tried opposite spins on the two atoms. The other methods ranked up to twelve of its configurations within 2 eV of its lowest, in that basis. Its own lowest few and each of theirs were then run in the triple-zeta basis, where each method gives its lowest. They all start from r²SCAN's orbitals, so they can miss a state that it puts higher or lacks, as where Hartree–Fock would part the two spins further, or slide into another of the same symmetry. No solution's stability was tested, so one may be a saddle point, and too high. For each free atom, up to eight within 2 eV were run in every method. A d-block atom was also run from every high-spin filling of its s and d orbitals, and of their hybrids. Under about 100 eV, Hartree–Fock then made a like search of its own for the pair, and gives the lower of its two results. MP2 and CCSD(T) weren't run on that search's states. Since r²SCAN doesn't keep Tc's d⁵s², every method, with MP2 and CCSD(T), was also run under about 15 eV from the free atoms' Hartree–Fock orbitals, with Tc in that state and any spins opposed, and gives its lowest result. The turning point of a head-on collision with that energy in the centre-of-mass frame, by interpolating each method's energies. MP2 and CCSD(T) freeze the inner shells of heavy pairs. Hartree–Fock has no correlation, so it's also tallied apart. Pairs of noble gases missed our check against 26 curves of 14 pairs, which were fitted to the scattering of fast beams between 1954 and 1974, and mostly come from one review (Leonas, Sov. Phys. Usp. 15, 266 (1973)). At the middles of those curves, from 0.4 to 78 eV, r²SCAN's closest approach is off by a mean 5.4% (the mark was 5%, the signed mean is +3.7% and the worst 13%), CCSD(T)'s by 5.4% and the ZBL formula's by 9.7%. In its changes between pairs, of a mean 0.61 Å, r²SCAN is off by 21% (the mark was a third), with the right sign in 219 of the 222 over 0.1 Å. Other pairs are unchecked."}], "members": [{"member": "H", "r²SCAN": 0.401, "LDA": 0.4, "PBE0": 0.401, "ωB97M-V": 0.401, "Hartree–Fock": 0.404, "MP2": 0.402, "CCSD(T)": 0.401}, {"member": "Be", "r²SCAN": 0.626, "LDA": 0.622, "PBE0": 0.626, "ωB97M-V": 0.627, "Hartree–Fock": 0.631, "MP2": 0.627, "CCSD(T)": 0.628}, {"member": "B", "r²SCAN": 0.657, "LDA": 0.651, "PBE0": 0.657, "ωB97M-V": 0.656, "Hartree–Fock": 0.663, "MP2": 0.657, "CCSD(T)": 0.658}, {"member": "C", "r²SCAN": 0.691, "LDA": 0.685, "PBE0": 0.691, "ωB97M-V": 0.691, "Hartree–Fock": 0.698, "MP2": 0.692, "CCSD(T)": 0.692}, {"member": "N", "r²SCAN": 0.722, "LDA": 0.716, "PBE0": 0.721, "ωB97M-V": 0.722, "Hartree–Fock": 0.729, "MP2": 0.723, "CCSD(T)": 0.723}, {"member": "O", "r²SCAN": 0.737, "LDA": 0.732, "PBE0": 0.737, "ωB97M-V": 0.737, "Hartree–Fock": 0.742, "MP2": 0.737, "CCSD(T)": 0.738}, {"member": "Ne", "r²SCAN": 0.774, "LDA": 0.77, "PBE0": 0.773, "ωB97M-V": 0.774, "Hartree–Fock": 0.776, "MP2": 0.774, "CCSD(T)": 0.774}, {"member": "Na", "r²SCAN": 0.794, "LDA": 0.789, "PBE0": 0.793, "ωB97M-V": 0.793, "Hartree–Fock": 0.798, "MP2": 0.794, "CCSD(T)": 0.793}, {"member": "Mg", "r²SCAN": 0.816, "LDA": 0.812, "PBE0": 0.816, "ωB97M-V": 0.817, "Hartree–Fock": 0.821, "MP2": 0.816, "CCSD(T)": 0.817}, {"member": "Al", "r²SCAN": 0.833, "LDA": 0.827, "PBE0": 0.833, "ωB97M-V": 0.833, "Hartree–Fock": 0.84, "MP2": 0.832, "CCSD(T)": 0.833}, {"member": "Si", "r²SCAN": 0.855, "LDA": 0.849, "PBE0": 0.855, "ωB97M-V": 0.855, "Hartree–Fock": 0.862, "MP2": 0.855, "CCSD(T)": 0.855}, {"member": "P", "r²SCAN": 0.879, "LDA": 0.872, "PBE0": 0.878, "ωB97M-V": 0.877, "Hartree–Fock": 0.886, "MP2": 0.878, "CCSD(T)": 0.879}, {"member": "S", "r²SCAN": 0.901, "LDA": 0.895, "PBE0": 0.901, "ωB97M-V": 0.901, "Hartree–Fock": 0.909, "MP2": 0.902, "CCSD(T)": 0.902}, {"member": "Cl", "r²SCAN": 0.925, "LDA": 0.919, "PBE0": 0.924, "ωB97M-V": 0.925, "Hartree–Fock": 0.933, "MP2": 0.925, "CCSD(T)": 0.926}, {"member": "Ar", "r²SCAN": 0.954, "LDA": 0.948, "PBE0": 0.954, "ωB97M-V": 0.955, "Hartree–Fock": 0.963, "MP2": 0.955, "CCSD(T)": 0.955}, {"member": "K", "r²SCAN": 0.957, "LDA": 0.95, "PBE0": 0.957, "ωB97M-V": 0.957, "Hartree–Fock": 0.969, "MP2": 0.958, "CCSD(T)": 0.959}, {"member": "Ca", "r²SCAN": 0.951, "LDA": 0.945, "PBE0": 0.952, "ωB97M-V": 0.954, "Hartree–Fock": 0.966, "MP2": 0.954, "CCSD(T)": 0.955}, {"member": "Sc", "r²SCAN": 0.938, "LDA": 0.931, "PBE0": 0.938, "ωB97M-V": 0.94, "Hartree–Fock": 0.952, "MP2": 0.939, "CCSD(T)": 0.941}, {"member": "Ti", "r²SCAN": 0.926, "LDA": 0.919, "PBE0": 0.926, "ωB97M-V": 0.927, "Hartree–Fock": 0.939, "MP2": 0.925, "CCSD(T)": 0.928}, {"member": "V", "r²SCAN": 0.915, "LDA": 0.909, "PBE0": 0.915, "ωB97M-V": 0.916, "Hartree–Fock": 0.926, "MP2": 0.914, "CCSD(T)": 0.917}, {"member": "Cr", "r²SCAN": 0.908, "LDA": 0.901, "PBE0": 0.908, "ωB97M-V": 0.908, "Hartree–Fock": 0.918, "MP2": 0.905, "CCSD(T)": 0.909}, {"member": "Mn", "r²SCAN": 0.897, "LDA": 0.888, "PBE0": 0.898, "ωB97M-V": 0.899, "Hartree–Fock": 0.912, "MP2": 0.894, "CCSD(T)": 0.899}, {"member": "Fe", "r²SCAN": 0.884, "LDA": 0.877, "PBE0": 0.885, "ωB97M-V": 0.886, "Hartree–Fock": 0.9, "MP2": 0.882, "CCSD(T)": 0.887}, {"member": "Co", "r²SCAN": 0.876, "LDA": 0.87, "PBE0": 0.877, "ωB97M-V": 0.878, "Hartree–Fock": 0.89, "MP2": 0.874, "CCSD(T)": 0.878}, {"member": "Ni", "r²SCAN": 0.875, "LDA": 0.87, "PBE0": 0.876, "ωB97M-V": 0.877, "Hartree–Fock": 0.884, "MP2": 0.874, "CCSD(T)": 0.876}, {"member": "Cu", "r²SCAN": 0.883, "LDA": 0.879, "PBE0": 0.884, "ωB97M-V": 0.884, "Hartree–Fock": 0.886, "MP2": 0.884, "CCSD(T)": 0.884}, {"member": "Zn", "r²SCAN": 0.898, "LDA": 0.895, "PBE0": 0.899, "ωB97M-V": 0.899, "Hartree–Fock": 0.902, "MP2": 0.899, "CCSD(T)": 0.899}, {"member": "Ga", "r²SCAN": 0.907, "LDA": 0.903, "PBE0": 0.908, "ωB97M-V": 0.908, "Hartree–Fock": 0.914, "MP2": 0.907, "CCSD(T)": 0.908}, {"member": "Ge", "r²SCAN": 0.927, "LDA": 0.922, "PBE0": 0.927, "ωB97M-V": 0.928, "Hartree–Fock": 0.934, "MP2": 0.927, "CCSD(T)": 0.928}, {"member": "As", "r²SCAN": 0.949, "LDA": 0.943, "PBE0": 0.949, "ωB97M-V": 0.949, "Hartree–Fock": 0.958, "MP2": 0.949, "CCSD(T)": 0.95}, {"member": "Se", "r²SCAN": 0.973, "LDA": 0.967, "PBE0": 0.973, "ωB97M-V": 0.973, "Hartree–Fock": 0.982, "MP2": 0.974, "CCSD(T)": 0.975}, {"member": "Br", "r²SCAN": 0.999, "LDA": 0.993, "PBE0": 0.999, "ωB97M-V": 1.0, "Hartree–Fock": 1.007, "MP2": 1.0, "CCSD(T)": 1.001}, {"member": "Kr", "r²SCAN": 1.033, "LDA": 1.026, "PBE0": 1.032, "ωB97M-V": 1.033, "Hartree–Fock": 1.042, "MP2": 1.036, "CCSD(T)": 1.037}, {"member": "Rb", "r²SCAN": 1.041, "LDA": 1.034, "PBE0": 1.041, "ωB97M-V": 1.041, "Hartree–Fock": 1.053, "MP2": 1.044, "CCSD(T)": 1.045}, {"member": "Sr", "r²SCAN": 1.043, "LDA": 1.037, "PBE0": 1.044, "ωB97M-V": 1.045, "Hartree–Fock": 1.056, "MP2": 1.048, "CCSD(T)": 1.049}, {"member": "Y", "r²SCAN": 1.036, "LDA": 1.03, "PBE0": 1.036, "ωB97M-V": 1.037, "Hartree–Fock": 1.048, "MP2": 1.037, "CCSD(T)": 1.039}, {"member": "Zr", "r²SCAN": 1.029, "LDA": 1.021, "PBE0": 1.028, "ωB97M-V": 1.029, "Hartree–Fock": 1.039, "MP2": 1.028, "CCSD(T)": 1.03}, {"member": "Nb", "r²SCAN": 1.022, "LDA": 1.014, "PBE0": 1.021, "ωB97M-V": 1.021, "Hartree–Fock": 1.034, "MP2": 1.02, "CCSD(T)": 1.022}, {"member": "Mo", "r²SCAN": 1.017, "LDA": 1.008, "PBE0": 1.016, "ωB97M-V": 1.015, "Hartree–Fock": 1.03, "MP2": 1.017, "CCSD(T)": 1.019}, {"member": "Tc", "r²SCAN": 1.006, "LDA": 0.998, "PBE0": 1.006, "ωB97M-V": 1.006, "Hartree–Fock": 1.02, "MP2": 1.006, "CCSD(T)": 1.009}, {"member": "Ru", "r²SCAN": 0.999, "LDA": 0.992, "PBE0": 0.999, "ωB97M-V": 0.999, "Hartree–Fock": 1.011, "MP2": 0.999, "CCSD(T)": 1.002}, {"member": "Rh", "r²SCAN": 0.996, "LDA": 0.99, "PBE0": 0.996, "ωB97M-V": 0.996, "Hartree–Fock": 1.005, "MP2": 0.994, "CCSD(T)": 0.997}, {"member": "Pd", "r²SCAN": 0.998, "LDA": 0.994, "PBE0": 0.999, "ωB97M-V": 1.0, "Hartree–Fock": 1.003, "MP2": 0.999, "CCSD(T)": 1.0}, {"member": "Ag", "r²SCAN": 1.008, "LDA": 1.004, "PBE0": 1.009, "ωB97M-V": 1.009, "Hartree–Fock": 1.014, "MP2": 1.008, "CCSD(T)": 1.009}, {"member": "Cd", "r²SCAN": 1.02, "LDA": 1.015, "PBE0": 1.021, "ωB97M-V": 1.021, "Hartree–Fock": 1.026, "MP2": 1.02, "CCSD(T)": 1.021}, {"member": "In", "r²SCAN": 1.024, "LDA": 1.018, "PBE0": 1.024, "ωB97M-V": 1.024, "Hartree–Fock": 1.032, "MP2": 1.022, "CCSD(T)": 1.024}, {"member": "Sn", "r²SCAN": 1.037, "LDA": 1.031, "PBE0": 1.037, "ωB97M-V": 1.038, "Hartree–Fock": 1.045, "MP2": 1.036, "CCSD(T)": 1.038}, {"member": "Sb", "r²SCAN": 1.055, "LDA": 1.047, "PBE0": 1.054, "ωB97M-V": 1.054, "Hartree–Fock": 1.064, "MP2": 1.053, "CCSD(T)": 1.055}, {"member": "Te", "r²SCAN": 1.075, "LDA": 1.067, "PBE0": 1.074, "ωB97M-V": 1.075, "Hartree–Fock": 1.084, "MP2": 1.075, "CCSD(T)": 1.076}, {"member": "I", "r²SCAN": 1.097, "LDA": 1.09, "PBE0": 1.097, "ωB97M-V": 1.098, "Hartree–Fock": 1.107, "MP2": 1.098, "CCSD(T)": 1.099}, {"member": "Xe", "r²SCAN": 1.127, "LDA": 1.119, "PBE0": 1.126, "ωB97M-V": 1.127, "Hartree–Fock": 1.138, "MP2": 1.129, "CCSD(T)": 1.13}, {"member": "Cs", "r²SCAN": 1.131, "LDA": 1.123, "PBE0": 1.13, "ωB97M-V": 1.131, "Hartree–Fock": 1.144, "MP2": 1.133, "CCSD(T)": 1.134}, {"member": "Ba", "r²SCAN": 1.127, "LDA": 1.12, "PBE0": 1.128, "ωB97M-V": 1.129, "Hartree–Fock": 1.144, "MP2": 1.135, "CCSD(T)": 1.136}, {"member": "La", "r²SCAN": 1.113, "LDA": 1.104, "PBE0": 1.113, "ωB97M-V": 1.114, "Hartree–Fock": 1.133, "MP2": 1.121, "CCSD(T)": 1.122}, {"member": "Lu", "r²SCAN": 1.037, "LDA": 1.032, "PBE0": 1.039, "ωB97M-V": 1.04, "Hartree–Fock": 1.05, "MP2": 1.038, "CCSD(T)": 1.042}, {"member": "Hf", "r²SCAN": 1.039, "LDA": 1.033, "PBE0": 1.04, "ωB97M-V": 1.041, "Hartree–Fock": 1.05, "MP2": 1.038, "CCSD(T)": 1.042}, {"member": "Ta", "r²SCAN": 1.04, "LDA": 1.033, "PBE0": 1.041, "ωB97M-V": 1.042, "Hartree–Fock": 1.052, "MP2": 1.04, "CCSD(T)": 1.043}, {"member": "W", "r²SCAN": 1.041, "LDA": 1.033, "PBE0": 1.042, "ωB97M-V": 1.041, "Hartree–Fock": 1.056, "MP2": 1.04, "CCSD(T)": 1.042}, {"member": "Re", "r²SCAN": 1.039, "LDA": 1.032, "PBE0": 1.04, "ωB97M-V": 1.041, "Hartree–Fock": 1.055, "MP2": 1.039, "CCSD(T)": 1.042}, {"member": "Os", "r²SCAN": 1.037, "LDA": 1.031, "PBE0": 1.038, "ωB97M-V": 1.038, "Hartree–Fock": 1.049, "MP2": 1.037, "CCSD(T)": 1.04}, {"member": "Ir", "r²SCAN": 1.038, "LDA": 1.032, "PBE0": 1.039, "ωB97M-V": 1.039, "Hartree–Fock": 1.048, "MP2": 1.039, "CCSD(T)": 1.041}, {"member": "Pt", "r²SCAN": 1.042, "LDA": 1.037, "PBE0": 1.043, "ωB97M-V": 1.044, "Hartree–Fock": 1.049, "MP2": 1.043, "CCSD(T)": 1.045}, {"member": "Au", "r²SCAN": 1.054, "LDA": 1.049, "PBE0": 1.055, "ωB97M-V": 1.055, "Hartree–Fock": 1.061, "MP2": 1.055, "CCSD(T)": 1.056}, {"member": "Hg", "r²SCAN": 1.07, "LDA": 1.064, "PBE0": 1.07, "ωB97M-V": 1.07, "Hartree–Fock": 1.076, "MP2": 1.071, "CCSD(T)": 1.072}, {"member": "Tl", "r²SCAN": 1.074, "LDA": 1.068, "PBE0": 1.074, "ωB97M-V": 1.074, "Hartree–Fock": 1.082, "MP2": 1.074, "CCSD(T)": 1.076}, {"member": "Pb", "r²SCAN": 1.087, "LDA": 1.081, "PBE0": 1.087, "ωB97M-V": 1.087, "Hartree–Fock": 1.095, "MP2": 1.088, "CCSD(T)": 1.089}, {"member": "Bi", "r²SCAN": 1.104, "LDA": 1.096, "PBE0": 1.103, "ωB97M-V": 1.103, "Hartree–Fock": 1.113, "MP2": 1.104, "CCSD(T)": 1.105}], "agreement": {"margin": 0.005, "all methods but Hartree–Fock": {"on_each_member's_sign": {"agree": 67, "disagree": 0}, "on_each_pair's_order": {"agree": 2093, "disagree": 0, "too_close_to_tell": 118}}, "all methods": {"on_each_member's_sign": {"agree": 67, "disagree": 0}, "on_each_pair's_order": {"agree": 2083, "disagree": 2, "too_close_to_tell": 126}}, "LDA against r²SCAN": {"on_each_member's_sign": {"agree": 67, "disagree": 0}, "on_each_pair's_order": {"agree": 2102, "disagree": 0, "too_close_to_tell": 109}, "mean_difference": -0.00615, "mean_absolute_difference_as_percent_of_the_mean_size": 0.6, "mean_absolute_difference_in_changes_between_members_as_percent_of_their_mean_size": 1.1}, "PBE0 against r²SCAN": {"on_each_member's_sign": {"agree": 67, "disagree": 0}, "on_each_pair's_order": {"agree": 2105, "disagree": 0, "too_close_to_tell": 106}, "mean_difference": 0.000134, "mean_absolute_difference_as_percent_of_the_mean_size": 0.1, "mean_absolute_difference_in_changes_between_members_as_percent_of_their_mean_size": 0.6}, "ωB97M-V against r²SCAN": {"on_each_member's_sign": {"agree": 67, "disagree": 0}, "on_each_pair's_order": {"agree": 2104, "disagree": 0, "too_close_to_tell": 107}, "mean_difference": 0.000597, "mean_absolute_difference_as_percent_of_the_mean_size": 0.1, "mean_absolute_difference_in_changes_between_members_as_percent_of_their_mean_size": 0.8}, "MP2 against r²SCAN": {"on_each_member's_sign": {"agree": 67, "disagree": 0}, "on_each_pair's_order": {"agree": 2098, "disagree": 0, "too_close_to_tell": 113}, "mean_difference": 0.000418, "mean_absolute_difference_as_percent_of_the_mean_size": 0.1, "mean_absolute_difference_in_changes_between_members_as_percent_of_their_mean_size": 1.3}, "CCSD(T) against r²SCAN": {"on_each_member's_sign": {"agree": 67, "disagree": 0}, "on_each_pair's_order": {"agree": 2102, "disagree": 0, "too_close_to_tell": 109}, "mean_difference": 0.00197, "mean_absolute_difference_as_percent_of_the_mean_size": 0.2, "mean_absolute_difference_in_changes_between_members_as_percent_of_their_mean_size": 1.3}, "Hartree–Fock against r²SCAN": {"on_each_member's_sign": {"agree": 67, "disagree": 0}, "on_each_pair's_order": {"agree": 2094, "disagree": 0, "too_close_to_tell": 117}, "mean_difference": 0.00952, "mean_absolute_difference_as_percent_of_the_mean_size": 1.0, "mean_absolute_difference_in_changes_between_members_as_percent_of_their_mean_size": 3.0}}}, {"quantity": "the closest approach at 100 eV less the ZBL formula's, in % of that", "methods_and_checks": [{"for": ["H", "Be", "B", "C", "N", "O", "Ne", "Na", "Mg", "Al", "Si", "P", "S", "Cl", "Ar", "K", "Ca", "Sc", "Ti", "V", "Cr", "Mn", "Fe", "Co", "Ni", "Cu", "Zn", "Ga", "Ge", "As", "Se", "Br", "Kr", "Rb", "Sr", "Y", "Zr", "Nb", "Mo", "Ru", "Rh", "Pd", "Ag", "Cd", "In", "Sn", "Sb", "Te", "I", "Xe", "Cs", "Ba", "La", "Lu", "Hf", "Ta", "W", "Re", "Os", "Ir", "Pt", "Au", "Hg", "Tl", "Pb", "Bi"], "about": "All-electron calculations in PySCF, spin-unrestricted, with scalar relativity (spin-free X2C), Gaussian nuclei, density fitting and no spin–orbit coupling. The basis is Dyall's uncontracted all-electron triple-zeta one, to which we added even-tempered diffuse functions, and d and f functions in its gaps. It has no counterpoise correction. Of the functionals, r²SCAN is the main one, and only ωB97M-V has a term for dispersion. At each distance r²SCAN searched the spins and the numbers of filled σ, π, δ and φ orbitals, in the like double-zeta basis, with real orbitals and the symmetry C2v. It moved one electron at a time, tried the neighbouring distances' configurations and orbitals, and tried opposite spins on the two atoms. The other methods ranked up to twelve of its configurations within 2 eV of its lowest, in that basis. Its own lowest few and each of theirs were then run in the triple-zeta basis, where each method gives its lowest. They all start from r²SCAN's orbitals, so they can miss a state that it puts higher or lacks, as where Hartree–Fock would part the two spins further, or slide into another of the same symmetry. No solution's stability was tested, so one may be a saddle point, and too high. For each free atom, up to eight within 2 eV were run in every method. A d-block atom was also run from every high-spin filling of its s and d orbitals, and of their hybrids. Under about 100 eV, Hartree–Fock then made a like search of its own for the pair, and gives the lower of its two results. MP2 and CCSD(T) weren't run on that search's states. The turning point of a head-on collision with that energy in the centre-of-mass frame, by interpolating each method's energies. MP2 and CCSD(T) freeze the inner shells of heavy pairs. Hartree–Fock has no correlation, so it's also tallied apart. Pairs of noble gases missed our check against 26 curves of 14 pairs, which were fitted to the scattering of fast beams between 1954 and 1974, and mostly come from one review (Leonas, Sov. Phys. Usp. 15, 266 (1973)). At the middles of those curves, from 0.4 to 78 eV, r²SCAN's closest approach is off by a mean 5.4% (the mark was 5%, the signed mean is +3.7% and the worst 13%), CCSD(T)'s by 5.4% and the ZBL formula's by 9.7%. In its changes between pairs, of a mean 0.61 Å, r²SCAN is off by 21% (the mark was a third), with the right sign in 219 of the 222 over 0.1 Å. Other pairs are unchecked."}, {"for": ["Tc"], "about": "All-electron calculations in PySCF, spin-unrestricted, with scalar relativity (spin-free X2C), Gaussian nuclei, density fitting and no spin–orbit coupling. The basis is Dyall's uncontracted all-electron triple-zeta one, to which we added even-tempered diffuse functions, and d and f functions in its gaps. It has no counterpoise correction. Of the functionals, r²SCAN is the main one, and only ωB97M-V has a term for dispersion. At each distance r²SCAN searched the spins and the numbers of filled σ, π, δ and φ orbitals, in the like double-zeta basis, with real orbitals and the symmetry C2v. It moved one electron at a time, tried the neighbouring distances' configurations and orbitals, and tried opposite spins on the two atoms. The other methods ranked up to twelve of its configurations within 2 eV of its lowest, in that basis. Its own lowest few and each of theirs were then run in the triple-zeta basis, where each method gives its lowest. They all start from r²SCAN's orbitals, so they can miss a state that it puts higher or lacks, as where Hartree–Fock would part the two spins further, or slide into another of the same symmetry. No solution's stability was tested, so one may be a saddle point, and too high. For each free atom, up to eight within 2 eV were run in every method. A d-block atom was also run from every high-spin filling of its s and d orbitals, and of their hybrids. Under about 100 eV, Hartree–Fock then made a like search of its own for the pair, and gives the lower of its two results. MP2 and CCSD(T) weren't run on that search's states. Since r²SCAN doesn't keep Tc's d⁵s², every method, with MP2 and CCSD(T), was also run under about 15 eV from the free atoms' Hartree–Fock orbitals, with Tc in that state and any spins opposed, and gives its lowest result. The turning point of a head-on collision with that energy in the centre-of-mass frame, by interpolating each method's energies. MP2 and CCSD(T) freeze the inner shells of heavy pairs. Hartree–Fock has no correlation, so it's also tallied apart. Pairs of noble gases missed our check against 26 curves of 14 pairs, which were fitted to the scattering of fast beams between 1954 and 1974, and mostly come from one review (Leonas, Sov. Phys. Usp. 15, 266 (1973)). At the middles of those curves, from 0.4 to 78 eV, r²SCAN's closest approach is off by a mean 5.4% (the mark was 5%, the signed mean is +3.7% and the worst 13%), CCSD(T)'s by 5.4% and the ZBL formula's by 9.7%. In its changes between pairs, of a mean 0.61 Å, r²SCAN is off by 21% (the mark was a third), with the right sign in 219 of the 222 over 0.1 Å. Other pairs are unchecked."}], "members": [{"member": "H", "r²SCAN": 3.4, "LDA": 3.0, "PBE0": 3.4, "ωB97M-V": 3.3, "Hartree–Fock": 4.1, "MP2": 3.5, "CCSD(T)": 3.4}, {"member": "Be", "r²SCAN": 1.6, "LDA": 0.9, "PBE0": 1.6, "ωB97M-V": 1.6, "Hartree–Fock": 2.4, "MP2": 1.7, "CCSD(T)": 1.8}, {"member": "B", "r²SCAN": 0.1, "LDA": -0.7, "PBE0": 0.1, "ωB97M-V": 0.1, "Hartree–Fock": 1.1, "MP2": 0.1, "CCSD(T)": 0.2}, {"member": "C", "r²SCAN": 0.4, "LDA": -0.5, "PBE0": 0.3, "ωB97M-V": 0.3, "Hartree–Fock": 1.4, "MP2": 0.4, "CCSD(T)": 0.6}, {"member": "N", "r²SCAN": 0.8, "LDA": 0.0, "PBE0": 0.7, "ωB97M-V": 0.8, "Hartree–Fock": 1.9, "MP2": 0.9, "CCSD(T)": 1.0}, {"member": "O", "r²SCAN": -0.5, "LDA": -1.0, "PBE0": -0.5, "ωB97M-V": -0.4, "Hartree–Fock": 0.3, "MP2": -0.4, "CCSD(T)": -0.3}, {"member": "Ne", "r²SCAN": -0.8, "LDA": -1.2, "PBE0": -0.8, "ωB97M-V": -0.8, "Hartree–Fock": -0.6, "MP2": -0.7, "CCSD(T)": -0.8}, {"member": "Na", "r²SCAN": -0.4, "LDA": -1.0, "PBE0": -0.4, "ωB97M-V": -0.5, "Hartree–Fock": 0.1, "MP2": -0.4, "CCSD(T)": -0.5}, {"member": "Mg", "r²SCAN": 0.4, "LDA": -0.1, "PBE0": 0.5, "ωB97M-V": 0.5, "Hartree–Fock": 1.0, "MP2": 0.5, "CCSD(T)": 0.5}, {"member": "Al", "r²SCAN": 0.7, "LDA": 0.1, "PBE0": 0.8, "ωB97M-V": 0.7, "Hartree–Fock": 1.6, "MP2": 0.7, "CCSD(T)": 0.8}, {"member": "Si", "r²SCAN": 1.8, "LDA": 1.1, "PBE0": 1.8, "ωB97M-V": 1.8, "Hartree–Fock": 2.7, "MP2": 1.8, "CCSD(T)": 1.9}, {"member": "P", "r²SCAN": 3.1, "LDA": 2.4, "PBE0": 3.1, "ωB97M-V": 3.0, "Hartree–Fock": 4.1, "MP2": 3.1, "CCSD(T)": 3.1}, {"member": "S", "r²SCAN": 4.4, "LDA": 3.7, "PBE0": 4.4, "ωB97M-V": 4.4, "Hartree–Fock": 5.4, "MP2": 4.5, "CCSD(T)": 4.5}, {"member": "Cl", "r²SCAN": 5.8, "LDA": 5.2, "PBE0": 5.8, "ωB97M-V": 5.9, "Hartree–Fock": 6.8, "MP2": 5.9, "CCSD(T)": 6.0}, {"member": "Ar", "r²SCAN": 8.0, "LDA": 7.3, "PBE0": 7.9, "ωB97M-V": 8.0, "Hartree–Fock": 9.0, "MP2": 8.1, "CCSD(T)": 8.1}, {"member": "K", "r²SCAN": 7.2, "LDA": 6.4, "PBE0": 7.2, "ωB97M-V": 7.2, "Hartree–Fock": 8.5, "MP2": 7.3, "CCSD(T)": 7.4}, {"member": "Ca", "r²SCAN": 5.5, "LDA": 4.9, "PBE0": 5.6, "ωB97M-V": 5.8, "Hartree–Fock": 7.1, "MP2": 5.8, "CCSD(T)": 6.0}, {"member": "Sc", "r²SCAN": 3.1, "LDA": 2.3, "PBE0": 3.1, "ωB97M-V": 3.3, "Hartree–Fock": 4.6, "MP2": 3.2, "CCSD(T)": 3.4}, {"member": "Ti", "r²SCAN": 0.9, "LDA": 0.1, "PBE0": 0.9, "ωB97M-V": 1.0, "Hartree–Fock": 2.3, "MP2": 0.8, "CCSD(T)": 1.1}, {"member": "V", "r²SCAN": -1.1, "LDA": -1.8, "PBE0": -1.1, "ωB97M-V": -1.0, "Hartree–Fock": 0.1, "MP2": -1.3, "CCSD(T)": -0.9}, {"member": "Cr", "r²SCAN": -2.7, "LDA": -3.4, "PBE0": -2.6, "ωB97M-V": -2.6, "Hartree–Fock": -1.6, "MP2": -3.0, "CCSD(T)": -2.5}, {"member": "Mn", "r²SCAN": -4.5, "LDA": -5.4, "PBE0": -4.4, "ωB97M-V": -4.3, "Hartree–Fock": -2.9, "MP2": -4.8, "CCSD(T)": -4.3}, {"member": "Fe", "r²SCAN": -6.5, "LDA": -7.3, "PBE0": -6.4, "ωB97M-V": -6.3, "Hartree–Fock": -4.9, "MP2": -6.7, "CCSD(T)": -6.3}, {"member": "Co", "r²SCAN": -8.0, "LDA": -8.6, "PBE0": -7.9, "ωB97M-V": -7.8, "Hartree–Fock": -6.5, "MP2": -8.2, "CCSD(T)": -7.8}, {"member": "Ni", "r²SCAN": -8.7, "LDA": -9.2, "PBE0": -8.6, "ωB97M-V": -8.5, "Hartree–Fock": -7.7, "MP2": -8.8, "CCSD(T)": -8.6}, {"member": "Cu", "r²SCAN": -8.4, "LDA": -8.8, "PBE0": -8.3, "ωB97M-V": -8.3, "Hartree–Fock": -8.0, "MP2": -8.2, "CCSD(T)": -8.3}, {"member": "Zn", "r²SCAN": -7.3, "LDA": -7.7, "PBE0": -7.2, "ωB97M-V": -7.2, "Hartree–Fock": -6.9, "MP2": -7.2, "CCSD(T)": -7.2}, {"member": "Ga", "r²SCAN": -6.9, "LDA": -7.4, "PBE0": -6.8, "ωB97M-V": -6.8, "Hartree–Fock": -6.2, "MP2": -7.0, "CCSD(T)": -6.8}, {"member": "Ge", "r²SCAN": -5.4, "LDA": -6.0, "PBE0": -5.3, "ωB97M-V": -5.3, "Hartree–Fock": -4.7, "MP2": -5.4, "CCSD(T)": -5.3}, {"member": "As", "r²SCAN": -3.6, "LDA": -4.3, "PBE0": -3.6, "ωB97M-V": -3.6, "Hartree–Fock": -2.8, "MP2": -3.6, "CCSD(T)": -3.6}, {"member": "Se", "r²SCAN": -1.7, "LDA": -2.3, "PBE0": -1.7, "ωB97M-V": -1.6, "Hartree–Fock": -0.8, "MP2": -1.6, "CCSD(T)": -1.5}, {"member": "Br", "r²SCAN": 0.5, "LDA": -0.1, "PBE0": 0.5, "ωB97M-V": 0.6, "Hartree–Fock": 1.3, "MP2": 0.6, "CCSD(T)": 0.7}, {"member": "Kr", "r²SCAN": 3.4, "LDA": 2.7, "PBE0": 3.3, "ωB97M-V": 3.4, "Hartree–Fock": 4.3, "MP2": 3.7, "CCSD(T)": 3.8}, {"member": "Rb", "r²SCAN": 3.8, "LDA": 3.1, "PBE0": 3.7, "ωB97M-V": 3.8, "Hartree–Fock": 5.0, "MP2": 4.1, "CCSD(T)": 4.2}, {"member": "Sr", "r²SCAN": 3.6, "LDA": 3.0, "PBE0": 3.6, "ωB97M-V": 3.8, "Hartree–Fock": 4.8, "MP2": 4.1, "CCSD(T)": 4.2}, {"member": "Y", "r²SCAN": 2.5, "LDA": 1.8, "PBE0": 2.4, "ωB97M-V": 2.6, "Hartree–Fock": 3.6, "MP2": 2.6, "CCSD(T)": 2.8}, {"member": "Zr", "r²SCAN": 1.3, "LDA": 0.6, "PBE0": 1.2, "ωB97M-V": 1.3, "Hartree–Fock": 2.4, "MP2": 1.3, "CCSD(T)": 1.5}, {"member": "Nb", "r²SCAN": 0.3, "LDA": -0.5, "PBE0": 0.2, "ωB97M-V": 0.2, "Hartree–Fock": 1.4, "MP2": 0.1, "CCSD(T)": 0.3}, {"member": "Mo", "r²SCAN": -0.6, "LDA": -1.4, "PBE0": -0.7, "ωB97M-V": -0.7, "Hartree–Fock": 0.7, "MP2": -0.6, "CCSD(T)": -0.4}, {"member": "Tc", "r²SCAN": -2.0, "LDA": -2.8, "PBE0": -2.0, "ωB97M-V": -2.0, "Hartree–Fock": -0.6, "MP2": -2.0, "CCSD(T)": -1.7}, {"member": "Ru", "r²SCAN": -3.0, "LDA": -3.7, "PBE0": -3.0, "ωB97M-V": -3.0, "Hartree–Fock": -1.8, "MP2": -3.0, "CCSD(T)": -2.7}, {"member": "Rh", "r²SCAN": -3.6, "LDA": -4.2, "PBE0": -3.6, "ωB97M-V": -3.6, "Hartree–Fock": -2.8, "MP2": -3.8, "CCSD(T)": -3.6}, {"member": "Pd", "r²SCAN": -3.7, "LDA": -4.1, "PBE0": -3.6, "ωB97M-V": -3.5, "Hartree–Fock": -3.2, "MP2": -3.7, "CCSD(T)": -3.6}, {"member": "Ag", "r²SCAN": -3.0, "LDA": -3.5, "PBE0": -3.0, "ωB97M-V": -3.0, "Hartree–Fock": -2.5, "MP2": -3.1, "CCSD(T)": -3.0}, {"member": "Cd", "r²SCAN": -2.2, "LDA": -2.7, "PBE0": -2.2, "ωB97M-V": -2.1, "Hartree–Fock": -1.6, "MP2": -2.2, "CCSD(T)": -2.1}, {"member": "In", "r²SCAN": -2.2, "LDA": -2.7, "PBE0": -2.1, "ωB97M-V": -2.1, "Hartree–Fock": -1.4, "MP2": -2.3, "CCSD(T)": -2.1}, {"member": "Sn", "r²SCAN": -1.2, "LDA": -1.8, "PBE0": -1.2, "ωB97M-V": -1.1, "Hartree–Fock": -0.4, "MP2": -1.3, "CCSD(T)": -1.1}, {"member": "Sb", "r²SCAN": 0.2, "LDA": -0.5, "PBE0": 0.2, "ωB97M-V": 0.2, "Hartree–Fock": 1.1, "MP2": 0.1, "CCSD(T)": 0.2}, {"member": "Te", "r²SCAN": 1.8, "LDA": 1.1, "PBE0": 1.8, "ωB97M-V": 1.8, "Hartree–Fock": 2.7, "MP2": 1.9, "CCSD(T)": 2.0}, {"member": "I", "r²SCAN": 3.7, "LDA": 3.0, "PBE0": 3.6, "ωB97M-V": 3.8, "Hartree–Fock": 4.6, "MP2": 3.8, "CCSD(T)": 3.9}, {"member": "Xe", "r²SCAN": 6.2, "LDA": 5.5, "PBE0": 6.1, "ωB97M-V": 6.2, "Hartree–Fock": 7.2, "MP2": 6.4, "CCSD(T)": 6.5}, {"member": "Cs", "r²SCAN": 6.3, "LDA": 5.6, "PBE0": 6.2, "ωB97M-V": 6.3, "Hartree–Fock": 7.6, "MP2": 6.6, "CCSD(T)": 6.7}, {"member": "Ba", "r²SCAN": 5.7, "LDA": 5.1, "PBE0": 5.8, "ωB97M-V": 5.9, "Hartree–Fock": 7.3, "MP2": 6.4, "CCSD(T)": 6.5}, {"member": "La", "r²SCAN": 4.1, "LDA": 3.3, "PBE0": 4.1, "ωB97M-V": 4.2, "Hartree–Fock": 6.0, "MP2": 4.9, "CCSD(T)": 5.0}, {"member": "Lu", "r²SCAN": -5.7, "LDA": -6.2, "PBE0": -5.6, "ωB97M-V": -5.4, "Hartree–Fock": -4.6, "MP2": -5.7, "CCSD(T)": -5.3}, {"member": "Hf", "r²SCAN": -5.8, "LDA": -6.3, "PBE0": -5.7, "ωB97M-V": -5.5, "Hartree–Fock": -4.7, "MP2": -5.8, "CCSD(T)": -5.5}, {"member": "Ta", "r²SCAN": -5.8, "LDA": -6.4, "PBE0": -5.8, "ωB97M-V": -5.7, "Hartree–Fock": -4.8, "MP2": -5.9, "CCSD(T)": -5.6}, {"member": "W", "r²SCAN": -5.9, "LDA": -6.6, "PBE0": -5.8, "ωB97M-V": -5.9, "Hartree–Fock": -4.6, "MP2": -6.0, "CCSD(T)": -5.8}, {"member": "Re", "r²SCAN": -6.2, "LDA": -6.9, "PBE0": -6.1, "ωB97M-V": -6.1, "Hartree–Fock": -4.8, "MP2": -6.3, "CCSD(T)": -6.0}, {"member": "Os", "r²SCAN": -6.5, "LDA": -7.1, "PBE0": -6.5, "ωB97M-V": -6.4, "Hartree–Fock": -5.5, "MP2": -6.6, "CCSD(T)": -6.3}, {"member": "Ir", "r²SCAN": -6.6, "LDA": -7.1, "PBE0": -6.6, "ωB97M-V": -6.5, "Hartree–Fock": -5.7, "MP2": -6.5, "CCSD(T)": -6.3}, {"member": "Pt", "r²SCAN": -6.4, "LDA": -6.8, "PBE0": -6.3, "ωB97M-V": -6.3, "Hartree–Fock": -5.8, "MP2": -6.3, "CCSD(T)": -6.2}, {"member": "Au", "r²SCAN": -5.5, "LDA": -5.9, "PBE0": -5.4, "ωB97M-V": -5.4, "Hartree–Fock": -4.9, "MP2": -5.4, "CCSD(T)": -5.3}, {"member": "Hg", "r²SCAN": -4.2, "LDA": -4.7, "PBE0": -4.2, "ωB97M-V": -4.2, "Hartree–Fock": -3.7, "MP2": -4.1, "CCSD(T)": -4.0}, {"member": "Tl", "r²SCAN": -4.0, "LDA": -4.5, "PBE0": -4.0, "ωB97M-V": -4.0, "Hartree–Fock": -3.3, "MP2": -4.0, "CCSD(T)": -3.8}, {"member": "Pb", "r²SCAN": -2.9, "LDA": -3.5, "PBE0": -3.0, "ωB97M-V": -2.9, "Hartree–Fock": -2.2, "MP2": -2.9, "CCSD(T)": -2.8}, {"member": "Bi", "r²SCAN": -1.6, "LDA": -2.3, "PBE0": -1.7, "ωB97M-V": -1.7, "Hartree–Fock": -0.8, "MP2": -1.6, "CCSD(T)": -1.5}], "agreement": {"margin": 0.5, "all methods but Hartree–Fock": {"on_each_member's_sign": {"agree": 55, "disagree": 0, "too_close_to_tell": 12}, "on_each_pair's_order": {"agree": 2028, "disagree": 0, "too_close_to_tell": 183}}, "all methods": {"on_each_member's_sign": {"agree": 53, "disagree": 2, "too_close_to_tell": 12}, "on_each_pair's_order": {"agree": 1996, "disagree": 2, "too_close_to_tell": 213}}, "LDA against r²SCAN": {"on_each_member's_sign": {"agree": 56, "disagree": 0, "too_close_to_tell": 11}, "on_each_pair's_order": {"agree": 2040, "disagree": 0, "too_close_to_tell": 171}, "mean_difference": -0.631, "mean_absolute_difference_as_percent_of_the_mean_size": 17.2, "mean_absolute_difference_in_changes_between_members_as_percent_of_their_mean_size": 2.9}, "PBE0 against r²SCAN": {"on_each_member's_sign": {"agree": 59, "disagree": 0, "too_close_to_tell": 8}, "on_each_pair's_order": {"agree": 2058, "disagree": 0, "too_close_to_tell": 153}, "mean_difference": 0.0104, "mean_absolute_difference_as_percent_of_the_mean_size": 1.4, "mean_absolute_difference_in_changes_between_members_as_percent_of_their_mean_size": 1.5}, "ωB97M-V against r²SCAN": {"on_each_member's_sign": {"agree": 59, "disagree": 0, "too_close_to_tell": 8}, "on_each_pair's_order": {"agree": 2053, "disagree": 0, "too_close_to_tell": 158}, "mean_difference": 0.0627, "mean_absolute_difference_as_percent_of_the_mean_size": 2.3, "mean_absolute_difference_in_changes_between_members_as_percent_of_their_mean_size": 2.1}, "MP2 against r²SCAN": {"on_each_member's_sign": {"agree": 59, "disagree": 0, "too_close_to_tell": 8}, "on_each_pair's_order": {"agree": 2051, "disagree": 0, "too_close_to_tell": 160}, "mean_difference": 0.0448, "mean_absolute_difference_as_percent_of_the_mean_size": 3.4, "mean_absolute_difference_in_changes_between_members_as_percent_of_their_mean_size": 3.8}, "CCSD(T) against r²SCAN": {"on_each_member's_sign": {"agree": 58, "disagree": 0, "too_close_to_tell": 9}, "on_each_pair's_order": {"agree": 2054, "disagree": 0, "too_close_to_tell": 157}, "mean_difference": 0.197, "mean_absolute_difference_as_percent_of_the_mean_size": 5.5, "mean_absolute_difference_in_changes_between_members_as_percent_of_their_mean_size": 3.3}, "Hartree–Fock against r²SCAN": {"on_each_member's_sign": {"agree": 56, "disagree": 1, "too_close_to_tell": 10}, "on_each_pair's_order": {"agree": 2025, "disagree": 0, "too_close_to_tell": 186}, "mean_difference": 0.981, "mean_absolute_difference_as_percent_of_the_mean_size": 26.7, "mean_absolute_difference_in_changes_between_members_as_percent_of_their_mean_size": 7.7}}}, {"quantity": "the closest approach at 1000 eV, in Å", "methods_and_checks": [{"for": ["H", "Be", "B", "C", "N", "O", "Ne", "Na", "Mg", "Al", "Si", "P", "S", "Cl", "Ar", "K", "Ca", "Sc", "Ti", "V", "Cr", "Mn", "Fe", "Co", "Ni", "Cu", "Zn", "Ga", "Ge", "As", "Se", "Br", "Kr", "Rb", "Sr", "Y", "Zr", "Nb", "Mo", "Ru", "Rh", "Pd", "Ag", "Cd", "In", "Sn", "Sb", "Te", "I", "Xe", "Cs", "Ba", "La", "Lu", "Hf", "Ta", "W", "Re", "Os", "Ir", "Pt", "Au", "Hg", "Tl", "Pb", "Bi"], "about": "All-electron calculations in PySCF, spin-unrestricted, with scalar relativity (spin-free X2C), Gaussian nuclei, density fitting and no spin–orbit coupling. The basis is Dyall's uncontracted all-electron triple-zeta one, to which we added even-tempered diffuse functions, and d and f functions in its gaps. It has no counterpoise correction. Of the functionals, r²SCAN is the main one, and only ωB97M-V has a term for dispersion. At each distance r²SCAN searched the spins and the numbers of filled σ, π, δ and φ orbitals, in the like double-zeta basis, with real orbitals and the symmetry C2v. It moved one electron at a time, tried the neighbouring distances' configurations and orbitals, and tried opposite spins on the two atoms. The other methods ranked up to twelve of its configurations within 2 eV of its lowest, in that basis. Its own lowest few and each of theirs were then run in the triple-zeta basis, where each method gives its lowest. They all start from r²SCAN's orbitals, so they can miss a state that it puts higher or lacks, as where Hartree–Fock would part the two spins further, or slide into another of the same symmetry. No solution's stability was tested, so one may be a saddle point, and too high. For each free atom, up to eight within 2 eV were run in every method. A d-block atom was also run from every high-spin filling of its s and d orbitals, and of their hybrids. Under about 100 eV, Hartree–Fock then made a like search of its own for the pair, and gives the lower of its two results. MP2 and CCSD(T) weren't run on that search's states. The turning point of a head-on collision with that energy in the centre-of-mass frame, by interpolating each method's energies. MP2 and CCSD(T) freeze the inner shells of heavy pairs. Hartree–Fock has no correlation, so it's also tallied apart. Pairs of noble gases missed our check against 26 curves of 14 pairs, which were fitted to the scattering of fast beams between 1954 and 1974, and mostly come from one review (Leonas, Sov. Phys. Usp. 15, 266 (1973)). At the middles of those curves, from 0.4 to 78 eV, r²SCAN's closest approach is off by a mean 5.4% (the mark was 5%, the signed mean is +3.7% and the worst 13%), CCSD(T)'s by 5.4% and the ZBL formula's by 9.7%. In its changes between pairs, of a mean 0.61 Å, r²SCAN is off by 21% (the mark was a third), with the right sign in 219 of the 222 over 0.1 Å. Other pairs are unchecked."}, {"for": ["Tc"], "about": "All-electron calculations in PySCF, spin-unrestricted, with scalar relativity (spin-free X2C), Gaussian nuclei, density fitting and no spin–orbit coupling. The basis is Dyall's uncontracted all-electron triple-zeta one, to which we added even-tempered diffuse functions, and d and f functions in its gaps. It has no counterpoise correction. Of the functionals, r²SCAN is the main one, and only ωB97M-V has a term for dispersion. At each distance r²SCAN searched the spins and the numbers of filled σ, π, δ and φ orbitals, in the like double-zeta basis, with real orbitals and the symmetry C2v. It moved one electron at a time, tried the neighbouring distances' configurations and orbitals, and tried opposite spins on the two atoms. The other methods ranked up to twelve of its configurations within 2 eV of its lowest, in that basis. Its own lowest few and each of theirs were then run in the triple-zeta basis, where each method gives its lowest. They all start from r²SCAN's orbitals, so they can miss a state that it puts higher or lacks, as where Hartree–Fock would part the two spins further, or slide into another of the same symmetry. No solution's stability was tested, so one may be a saddle point, and too high. For each free atom, up to eight within 2 eV were run in every method. A d-block atom was also run from every high-spin filling of its s and d orbitals, and of their hybrids. Under about 100 eV, Hartree–Fock then made a like search of its own for the pair, and gives the lower of its two results. MP2 and CCSD(T) weren't run on that search's states. Since r²SCAN doesn't keep Tc's d⁵s², every method, with MP2 and CCSD(T), was also run under about 15 eV from the free atoms' Hartree–Fock orbitals, with Tc in that state and any spins opposed, and gives its lowest result. The turning point of a head-on collision with that energy in the centre-of-mass frame, by interpolating each method's energies. MP2 and CCSD(T) freeze the inner shells of heavy pairs. Hartree–Fock has no correlation, so it's also tallied apart. Pairs of noble gases missed our check against 26 curves of 14 pairs, which were fitted to the scattering of fast beams between 1954 and 1974, and mostly come from one review (Leonas, Sov. Phys. Usp. 15, 266 (1973)). At the middles of those curves, from 0.4 to 78 eV, r²SCAN's closest approach is off by a mean 5.4% (the mark was 5%, the signed mean is +3.7% and the worst 13%), CCSD(T)'s by 5.4% and the ZBL formula's by 9.7%. In its changes between pairs, of a mean 0.61 Å, r²SCAN is off by 21% (the mark was a third), with the right sign in 219 of the 222 over 0.1 Å. Other pairs are unchecked."}], "members": [{"member": "H", "r²SCAN": 0.114, "LDA": 0.114, "PBE0": 0.114, "ωB97M-V": 0.114, "Hartree–Fock": 0.114, "MP2": 0.114, "CCSD(T)": 0.114}, {"member": "Be", "r²SCAN": 0.25, "LDA": 0.249, "PBE0": 0.25, "ωB97M-V": 0.25, "Hartree–Fock": 0.25, "MP2": 0.25, "CCSD(T)": 0.25}, {"member": "B", "r²SCAN": 0.276, "LDA": 0.275, "PBE0": 0.276, "ωB97M-V": 0.276, "Hartree–Fock": 0.277, "MP2": 0.276, "CCSD(T)": 0.276}, {"member": "C", "r²SCAN": 0.296, "LDA": 0.295, "PBE0": 0.296, "ωB97M-V": 0.296, "Hartree–Fock": 0.297, "MP2": 0.296, "CCSD(T)": 0.296}, {"member": "N", "r²SCAN": 0.312, "LDA": 0.311, "PBE0": 0.312, "ωB97M-V": 0.312, "Hartree–Fock": 0.312, "MP2": 0.312, "CCSD(T)": 0.312}, {"member": "O", "r²SCAN": 0.324, "LDA": 0.323, "PBE0": 0.324, "ωB97M-V": 0.324, "Hartree–Fock": 0.325, "MP2": 0.324, "CCSD(T)": 0.324}, {"member": "Ne", "r²SCAN": 0.35, "LDA": 0.349, "PBE0": 0.349, "ωB97M-V": 0.35, "Hartree–Fock": 0.35, "MP2": 0.35, "CCSD(T)": 0.35}, {"member": "Na", "r²SCAN": 0.363, "LDA": 0.362, "PBE0": 0.363, "ωB97M-V": 0.363, "Hartree–Fock": 0.364, "MP2": 0.363, "CCSD(T)": 0.363}, {"member": "Mg", "r²SCAN": 0.377, "LDA": 0.376, "PBE0": 0.377, "ωB97M-V": 0.377, "Hartree–Fock": 0.378, "MP2": 0.377, "CCSD(T)": 0.377}, {"member": "Al", "r²SCAN": 0.391, "LDA": 0.39, "PBE0": 0.391, "ωB97M-V": 0.391, "Hartree–Fock": 0.392, "MP2": 0.391, "CCSD(T)": 0.391}, {"member": "Si", "r²SCAN": 0.405, "LDA": 0.404, "PBE0": 0.405, "ωB97M-V": 0.405, "Hartree–Fock": 0.407, "MP2": 0.406, "CCSD(T)": 0.406}, {"member": "P", "r²SCAN": 0.417, "LDA": 0.416, "PBE0": 0.417, "ωB97M-V": 0.417, "Hartree–Fock": 0.418, "MP2": 0.417, "CCSD(T)": 0.417}, {"member": "S", "r²SCAN": 0.423, "LDA": 0.422, "PBE0": 0.423, "ωB97M-V": 0.423, "Hartree–Fock": 0.424, "MP2": 0.423, "CCSD(T)": 0.423}, {"member": "Cl", "r²SCAN": 0.428, "LDA": 0.427, "PBE0": 0.428, "ωB97M-V": 0.428, "Hartree–Fock": 0.429, "MP2": 0.428, "CCSD(T)": 0.428}, {"member": "Ar", "r²SCAN": 0.434, "LDA": 0.432, "PBE0": 0.434, "ωB97M-V": 0.434, "Hartree–Fock": 0.435, "MP2": 0.434, "CCSD(T)": 0.434}, {"member": "K", "r²SCAN": 0.437, "LDA": 0.436, "PBE0": 0.437, "ωB97M-V": 0.437, "Hartree–Fock": 0.438, "MP2": 0.437, "CCSD(T)": 0.437}, {"member": "Ca", "r²SCAN": 0.441, "LDA": 0.44, "PBE0": 0.441, "ωB97M-V": 0.441, "Hartree–Fock": 0.442, "MP2": 0.441, "CCSD(T)": 0.441}, {"member": "Sc", "r²SCAN": 0.444, "LDA": 0.443, "PBE0": 0.444, "ωB97M-V": 0.444, "Hartree–Fock": 0.445, "MP2": 0.444, "CCSD(T)": 0.444}, {"member": "Ti", "r²SCAN": 0.447, "LDA": 0.446, "PBE0": 0.447, "ωB97M-V": 0.447, "Hartree–Fock": 0.448, "MP2": 0.447, "CCSD(T)": 0.447}, {"member": "V", "r²SCAN": 0.45, "LDA": 0.449, "PBE0": 0.45, "ωB97M-V": 0.45, "Hartree–Fock": 0.451, "MP2": 0.45, "CCSD(T)": 0.45}, {"member": "Cr", "r²SCAN": 0.454, "LDA": 0.453, "PBE0": 0.454, "ωB97M-V": 0.454, "Hartree–Fock": 0.455, "MP2": 0.454, "CCSD(T)": 0.454}, {"member": "Mn", "r²SCAN": 0.457, "LDA": 0.456, "PBE0": 0.457, "ωB97M-V": 0.457, "Hartree–Fock": 0.459, "MP2": 0.457, "CCSD(T)": 0.457}, {"member": "Fe", "r²SCAN": 0.46, "LDA": 0.458, "PBE0": 0.46, "ωB97M-V": 0.46, "Hartree–Fock": 0.461, "MP2": 0.46, "CCSD(T)": 0.46}, {"member": "Co", "r²SCAN": 0.463, "LDA": 0.461, "PBE0": 0.462, "ωB97M-V": 0.463, "Hartree–Fock": 0.464, "MP2": 0.463, "CCSD(T)": 0.463}, {"member": "Ni", "r²SCAN": 0.466, "LDA": 0.465, "PBE0": 0.466, "ωB97M-V": 0.466, "Hartree–Fock": 0.466, "MP2": 0.466, "CCSD(T)": 0.466}, {"member": "Cu", "r²SCAN": 0.47, "LDA": 0.469, "PBE0": 0.47, "ωB97M-V": 0.47, "Hartree–Fock": 0.471, "MP2": 0.471, "CCSD(T)": 0.47}, {"member": "Zn", "r²SCAN": 0.477, "LDA": 0.476, "PBE0": 0.477, "ωB97M-V": 0.477, "Hartree–Fock": 0.478, "MP2": 0.478, "CCSD(T)": 0.477}, {"member": "Ga", "r²SCAN": 0.484, "LDA": 0.483, "PBE0": 0.484, "ωB97M-V": 0.484, "Hartree–Fock": 0.485, "MP2": 0.484, "CCSD(T)": 0.484}, {"member": "Ge", "r²SCAN": 0.491, "LDA": 0.49, "PBE0": 0.491, "ωB97M-V": 0.492, "Hartree–Fock": 0.492, "MP2": 0.492, "CCSD(T)": 0.492}, {"member": "As", "r²SCAN": 0.499, "LDA": 0.497, "PBE0": 0.499, "ωB97M-V": 0.499, "Hartree–Fock": 0.5, "MP2": 0.499, "CCSD(T)": 0.499}, {"member": "Se", "r²SCAN": 0.505, "LDA": 0.504, "PBE0": 0.505, "ωB97M-V": 0.506, "Hartree–Fock": 0.507, "MP2": 0.506, "CCSD(T)": 0.506}, {"member": "Br", "r²SCAN": 0.511, "LDA": 0.51, "PBE0": 0.511, "ωB97M-V": 0.511, "Hartree–Fock": 0.513, "MP2": 0.512, "CCSD(T)": 0.512}, {"member": "Kr", "r²SCAN": 0.517, "LDA": 0.516, "PBE0": 0.517, "ωB97M-V": 0.517, "Hartree–Fock": 0.518, "MP2": 0.518, "CCSD(T)": 0.518}, {"member": "Rb", "r²SCAN": 0.52, "LDA": 0.519, "PBE0": 0.52, "ωB97M-V": 0.521, "Hartree–Fock": 0.522, "MP2": 0.521, "CCSD(T)": 0.521}, {"member": "Sr", "r²SCAN": 0.523, "LDA": 0.522, "PBE0": 0.523, "ωB97M-V": 0.523, "Hartree–Fock": 0.524, "MP2": 0.523, "CCSD(T)": 0.523}, {"member": "Y", "r²SCAN": 0.524, "LDA": 0.523, "PBE0": 0.524, "ωB97M-V": 0.524, "Hartree–Fock": 0.525, "MP2": 0.524, "CCSD(T)": 0.524}, {"member": "Zr", "r²SCAN": 0.525, "LDA": 0.524, "PBE0": 0.525, "ωB97M-V": 0.525, "Hartree–Fock": 0.526, "MP2": 0.525, "CCSD(T)": 0.525}, {"member": "Nb", "r²SCAN": 0.527, "LDA": 0.525, "PBE0": 0.526, "ωB97M-V": 0.527, "Hartree–Fock": 0.528, "MP2": 0.526, "CCSD(T)": 0.527}, {"member": "Mo", "r²SCAN": 0.529, "LDA": 0.528, "PBE0": 0.529, "ωB97M-V": 0.529, "Hartree–Fock": 0.53, "MP2": 0.529, "CCSD(T)": 0.529}, {"member": "Tc", "r²SCAN": 0.532, "LDA": 0.53, "PBE0": 0.531, "ωB97M-V": 0.532, "Hartree–Fock": 0.533, "MP2": 0.532, "CCSD(T)": 0.532}, {"member": "Ru", "r²SCAN": 0.534, "LDA": 0.533, "PBE0": 0.534, "ωB97M-V": 0.535, "Hartree–Fock": 0.535, "MP2": 0.535, "CCSD(T)": 0.535}, {"member": "Rh", "r²SCAN": 0.538, "LDA": 0.537, "PBE0": 0.538, "ωB97M-V": 0.538, "Hartree–Fock": 0.539, "MP2": 0.538, "CCSD(T)": 0.538}, {"member": "Pd", "r²SCAN": 0.541, "LDA": 0.54, "PBE0": 0.541, "ωB97M-V": 0.541, "Hartree–Fock": 0.542, "MP2": 0.541, "CCSD(T)": 0.541}, {"member": "Ag", "r²SCAN": 0.546, "LDA": 0.544, "PBE0": 0.545, "ωB97M-V": 0.546, "Hartree–Fock": 0.546, "MP2": 0.546, "CCSD(T)": 0.546}, {"member": "Cd", "r²SCAN": 0.551, "LDA": 0.55, "PBE0": 0.551, "ωB97M-V": 0.551, "Hartree–Fock": 0.552, "MP2": 0.551, "CCSD(T)": 0.551}, {"member": "In", "r²SCAN": 0.556, "LDA": 0.554, "PBE0": 0.556, "ωB97M-V": 0.556, "Hartree–Fock": 0.557, "MP2": 0.556, "CCSD(T)": 0.556}, {"member": "Sn", "r²SCAN": 0.561, "LDA": 0.559, "PBE0": 0.56, "ωB97M-V": 0.561, "Hartree–Fock": 0.562, "MP2": 0.561, "CCSD(T)": 0.561}, {"member": "Sb", "r²SCAN": 0.565, "LDA": 0.564, "PBE0": 0.565, "ωB97M-V": 0.565, "Hartree–Fock": 0.567, "MP2": 0.566, "CCSD(T)": 0.566}, {"member": "Te", "r²SCAN": 0.57, "LDA": 0.568, "PBE0": 0.569, "ωB97M-V": 0.57, "Hartree–Fock": 0.571, "MP2": 0.571, "CCSD(T)": 0.571}, {"member": "I", "r²SCAN": 0.573, "LDA": 0.571, "PBE0": 0.573, "ωB97M-V": 0.573, "Hartree–Fock": 0.575, "MP2": 0.574, "CCSD(T)": 0.575}, {"member": "Xe", "r²SCAN": 0.576, "LDA": 0.574, "PBE0": 0.576, "ωB97M-V": 0.576, "Hartree–Fock": 0.578, "MP2": 0.578, "CCSD(T)": 0.578}, {"member": "Cs", "r²SCAN": 0.577, "LDA": 0.575, "PBE0": 0.576, "ωB97M-V": 0.577, "Hartree–Fock": 0.579, "MP2": 0.578, "CCSD(T)": 0.578}, {"member": "Ba", "r²SCAN": 0.575, "LDA": 0.573, "PBE0": 0.575, "ωB97M-V": 0.575, "Hartree–Fock": 0.578}, {"member": "La", "r²SCAN": 0.572, "LDA": 0.571, "PBE0": 0.572, "ωB97M-V": 0.573, "Hartree–Fock": 0.575, "MP2": 0.574, "CCSD(T)": 0.575}, {"member": "Lu", "r²SCAN": 0.565, "LDA": 0.564, "PBE0": 0.565, "ωB97M-V": 0.566, "Hartree–Fock": 0.566, "MP2": 0.566, "CCSD(T)": 0.566}, {"member": "Hf", "r²SCAN": 0.567, "LDA": 0.566, "PBE0": 0.567, "ωB97M-V": 0.567, "Hartree–Fock": 0.568, "MP2": 0.567, "CCSD(T)": 0.568}, {"member": "Ta", "r²SCAN": 0.569, "LDA": 0.568, "PBE0": 0.569, "ωB97M-V": 0.569, "Hartree–Fock": 0.57, "MP2": 0.569, "CCSD(T)": 0.569}, {"member": "W", "r²SCAN": 0.571, "LDA": 0.57, "PBE0": 0.571, "ωB97M-V": 0.571, "Hartree–Fock": 0.572, "MP2": 0.571, "CCSD(T)": 0.572}, {"member": "Re", "r²SCAN": 0.574, "LDA": 0.573, "PBE0": 0.574, "ωB97M-V": 0.574, "Hartree–Fock": 0.575}, {"member": "Os", "r²SCAN": 0.577, "LDA": 0.576, "PBE0": 0.577, "ωB97M-V": 0.577, "Hartree–Fock": 0.578}, {"member": "Ir", "r²SCAN": 0.58, "LDA": 0.579, "PBE0": 0.58, "ωB97M-V": 0.58, "Hartree–Fock": 0.581, "MP2": 0.581, "CCSD(T)": 0.581}, {"member": "Pt", "r²SCAN": 0.584, "LDA": 0.583, "PBE0": 0.584, "ωB97M-V": 0.584, "Hartree–Fock": 0.585, "MP2": 0.584, "CCSD(T)": 0.584}, {"member": "Au", "r²SCAN": 0.588, "LDA": 0.587, "PBE0": 0.588, "ωB97M-V": 0.588, "Hartree–Fock": 0.589, "MP2": 0.588, "CCSD(T)": 0.588}, {"member": "Hg", "r²SCAN": 0.594, "LDA": 0.592, "PBE0": 0.594, "ωB97M-V": 0.594, "Hartree–Fock": 0.594, "MP2": 0.594, "CCSD(T)": 0.594}, {"member": "Tl", "r²SCAN": 0.599, "LDA": 0.597, "PBE0": 0.599, "ωB97M-V": 0.599, "Hartree–Fock": 0.6, "MP2": 0.599, "CCSD(T)": 0.599}, {"member": "Pb", "r²SCAN": 0.604, "LDA": 0.602, "PBE0": 0.603, "ωB97M-V": 0.603, "Hartree–Fock": 0.605, "MP2": 0.604, "CCSD(T)": 0.604}, {"member": "Bi", "r²SCAN": 0.608, "LDA": 0.607, "PBE0": 0.608, "ωB97M-V": 0.608, "Hartree–Fock": 0.61, "MP2": 0.609, "CCSD(T)": 0.609}], "agreement": {"margin": 0.005, "all methods but Hartree–Fock": {"on_each_member's_sign": {"agree": 67, "disagree": 0}, "on_each_pair's_order": {"agree": 2106, "disagree": 0, "too_close_to_tell": 105}}, "all methods": {"on_each_member's_sign": {"agree": 67, "disagree": 0}, "on_each_pair's_order": {"agree": 2104, "disagree": 0, "too_close_to_tell": 107}}, "LDA against r²SCAN": {"on_each_member's_sign": {"agree": 67, "disagree": 0}, "on_each_pair's_order": {"agree": 2111, "disagree": 0, "too_close_to_tell": 100}, "mean_difference": -0.00124, "mean_absolute_difference_as_percent_of_the_mean_size": 0.3, "mean_absolute_difference_in_changes_between_members_as_percent_of_their_mean_size": 0.4}, "PBE0 against r²SCAN": {"on_each_member's_sign": {"agree": 67, "disagree": 0}, "on_each_pair's_order": {"agree": 2116, "disagree": 0, "too_close_to_tell": 95}, "mean_difference": -0.000134, "mean_absolute_difference_as_percent_of_the_mean_size": 0.0, "mean_absolute_difference_in_changes_between_members_as_percent_of_their_mean_size": 0.2}, "ωB97M-V against r²SCAN": {"on_each_member's_sign": {"agree": 67, "disagree": 0}, "on_each_pair's_order": {"agree": 2116, "disagree": 0, "too_close_to_tell": 95}, "mean_difference": 7.46e-05, "mean_absolute_difference_as_percent_of_the_mean_size": 0.0, "mean_absolute_difference_in_changes_between_members_as_percent_of_their_mean_size": 0.2}, "MP2 against r²SCAN": {"on_each_member's_sign": {"agree": 64, "disagree": 0}, "on_each_pair's_order": {"agree": 1941, "disagree": 0, "too_close_to_tell": 75}, "mean_difference": 0.000297, "mean_absolute_difference_as_percent_of_the_mean_size": 0.1, "mean_absolute_difference_in_changes_between_members_as_percent_of_their_mean_size": 0.5}, "CCSD(T) against r²SCAN": {"on_each_member's_sign": {"agree": 64, "disagree": 0}, "on_each_pair's_order": {"agree": 1944, "disagree": 0, "too_close_to_tell": 72}, "mean_difference": 0.000344, "mean_absolute_difference_as_percent_of_the_mean_size": 0.1, "mean_absolute_difference_in_changes_between_members_as_percent_of_their_mean_size": 0.5}, "Hartree–Fock against r²SCAN": {"on_each_member's_sign": {"agree": 67, "disagree": 0}, "on_each_pair's_order": {"agree": 2113, "disagree": 0, "too_close_to_tell": 98}, "mean_difference": 0.0011, "mean_absolute_difference_as_percent_of_the_mean_size": 0.2, "mean_absolute_difference_in_changes_between_members_as_percent_of_their_mean_size": 0.5}}}]}